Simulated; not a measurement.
{"formula": "Pd6ZnAl5", "space_group": "Immm", "property": "Bader charges", "method": {"name": "r²SCAN, with Bader's analysis of the density", "program": "our DFT code", "known_error": "In our tests on over 100 crystals, our DFT code's and VASP's mean charges of an element differed by 0.01 e in the median, and by about 0.3 e at most, in perchlorates, where our DFT code's match a calculation with all the electrons."}, "notes": ["Sites are numbered by element in the order of the structure's list, and are given only where an element's atoms differ by 0.05 e or more.", "A Bader charge is not an oxidation state: in a salt it's usually smaller, and in an alloy it also counts how the atoms share the space.", "Our own script averages the atoms' charges, and gives any maximum of the density on a bond between two like atoms of a non-metal or metalloid to those atoms.", "Electrons between the atoms, as in an electride, count as an atom's unless the density has a maximum there."], "values": {"mean_charges_e": {"Pd": -1.6, "Zn": 0.44, "Al": 1.83}, "charges_of_unlike_sites_e": {"Pd1": -1.52, "Pd2": -1.64, "Al1": 1.82, "Al2": 1.8, "Al3": 1.85}, "mean_basin_volumes_Å3": {"Pd": 20.9, "Zn": 11.4, "Al": 6.6}}, "structure": {"cell": {"a": 4.306, "b": 6.103, "c": 12.924}, "sites": [["Pd", "4g", 0, 0.2546, 0], ["Pd", "8l", 0, 0.2476, 0.3312], ["Zn", "2b", 0, 0.5, 0.5], ["Al", "2c", 0.5, 0.5, 0], ["Al", "4i", 0, 0, 0.1652], ["Al", "4j", 0.5, 0, 0.3334]], "relaxed_in": "r²SCAN", "starting_structure": "a calculated one from the Alexandria database"}, "ground_state": {"method": "r²SCAN", "program": "our DFT code", "energy_above_hull_meV_per_atom": 25, "magnetic_order": "none"}, "run_times": {"this_property": ["Our DFT code, r²SCAN single point with Bader charges (12 atoms, 540 k-points): 14 s on 16 vCPUs (AMD EPYC)."]}}